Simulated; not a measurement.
{"formula": "SrTiO3", "space_group": "Pm-3m", "property": "the elastic constants, and the bulk, shear and Young's moduli", "method": {"name": "small strains, starting from the crystal as relaxed in vdW-DF-cx", "program": "VASP 6.6.1", "run_in": "vdW-DF-cx", "as_run": ["VASP strained the relaxed crystal, in vdW-DF-cx."], "in_general": "The cell is strained slightly along each independent direction, its atoms are relaxed, and the elastic constants are read from the stresses, in the ground state's own method and magnetic order. The moduli are Hill's means for a dense polycrystal at 0 K. They say how a perfect crystal gives at first, and nothing of when it yields or breaks. Our DFT code, VASP or ABINIT gives the forces and stresses, and our own scripts fit the constants to them. Outside our DFT code they also relax the atoms, and they correct VASP's stress for its cutoff."}, "notes": ["VASP strained the relaxed crystal, in vdW-DF-cx."], "structure": {"cell": {"a": 3.9}, "sites": [["Sr", "1a", 0, 0, 0], ["Ti", "1b", 0.5, 0.5, 0.5], ["O", "3c", 0, 0.5, 0.5]], "relaxed_in": "vdW-DF-cx", "starting_structure": "a measured one from the Crystallography Open Database"}, "values": {"bulk_modulus_in_GPa": 184, "shear_modulus_in_GPa": 119, "Young's_modulus_in_GPa": 293}, "notes_on_the_results": {"notes": ["Elastic constants in GPa (atoms relaxed under strains of about 1%): C₁₁ = 347, C₁₂ = 102, C₄₄ = 116.", "A polycrystal, by Hill's mean: bulk modulus 184 GPa, shear modulus 119 GPa, Young's modulus 293 GPa, Poisson's ratio 0.23."]}, "run_times": {"this_calculation": ["The learned potential PET-OMat, finite-difference Hessian to precondition DFT's relaxation, 2 runs (5 atoms): 1 s each on 4 vCPUs (AMD EPYC).", "VASP, vdW-DF-cx relaxation in a fixed cell for the elastic constants, 2 runs (5 atoms, 500 k-points, 1 step): 49 to 51 s each on 16 vCPUs.", "Together these used 27 vCPU-minutes."]}}